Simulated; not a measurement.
{"step": "Rh(C2H4)2(acac)* → Rh(CH3C(O)CHC(CH2)O)(C2H4)2* + H*", "covered_by": "acac*, 3 in the cell, or 1.7 a nm²", "abbreviations": {"acac": "acetylacetonate, C5H7O2"}, "face": "Rh(211)", "about": "Part of a network of reactions for the thermal atomic layer deposition of Rh on itself. The slab was cut from the crystal at rev-vdW-DF2's lattice (a = 3.811 Å), and is 8.4 Å thick, with its lowest 50% of atoms held. It has (111) terraces three atoms wide, between (100) steps. In rev-vdW-DF2's tests of this slab with Cl, CO and an adatom, a finer k-mesh than the energies' moved an energy of adsorption by up to 0.02 eV (1.3%), a wider cell (where the site was the same) by 0.006 eV (0.4%), and more held layers by 0.03 eV (1.7%), where the percentages are of those energies' mean size. The clean slab has no moment in rev-vdW-DF2, but r²SCAN+rVV10 has a magnetic state that is 2 meV an atom lower, which isn't used.", "method": "Plane-wave PAW DFT in our DFT code. rev-vdW-DF2 made the structures and vibrations, from starts that learned potentials proposed, and r²SCAN+rVV10, optB88-vdW and RPBE are single points on those structures. optB88-vdW is close kin to rev-vdW-DF2, so their agreement shows little. RPBE has no dispersion, so it binds large fragments too weakly, to the slab and to each other. A star marks what is adsorbed. Energies are electronic, with no zero-point energy unless they say so. PET-MAD ran with D3 dispersion. The slab is Rh120, with its lowest 60 atoms held, in a cell of 1.78 nm² by 27.5 Å, with a dipole correction. Its k-mesh is 2×2 shifted for structures and 2×2 shifted for energies, which are extrapolated from a Gaussian smearing of 0.2 eV. Each energy had a search for lower electronic states. rev-vdW-DF2's also tested for a magnet, and the other methods have spin only where it found one. In a bond or a structure the slab's atoms are marked (s) and the layer's (l), and z is from the slab's highest atom under the layer alone. Atoms count as bonded within 1.22 times the sum of their covalent radii plus 0.1 Å, and hollows of different stacking aren't told apart. Wavenumbers are with the slab held still, so by the reduced mass the stretch of a bond to one of its atoms is too low, by up to about half where that atom is much the lighter. The layer is held still too, so the stretch of a heavy atom's bond to one of its light atoms can be several times too low. The layer's copies are spectators, and whatever the equation names is added to them. Every structure has that same count, which stay whole on the slab but are arranged anew, and its energy is taken against the layer alone, as its own search arranged it, which needn't be the lowest way. What is added can squeeze the spectators into the rest of a small cell, which can cost more than on a wide face at this coverage. Only a metal atom that is added, bare or in a complex, may bond to spectators, and not if one of its ligands is their like. Any other bond to one counts as another species, and so as another step. Whether such a layer would form, or last at a process's temperature, isn't tested here. Each reactant and product is at its lowest found, in a cell of its own with the whole layer. But Rh(C2H4)2(acac)* was sought by landing the free molecule, so a lower form may lie behind a barrier. A path may pass through such a form, and the values still count from the given one.", "the_layer_alone_in_rev-vdW-DF2": {"copies_by_their_bonds": {"C to 1 Rh (×2); O to 1 Rh (×2)": 2, "C to 1 Rh (×3); O to 1 Rh (×2)": 1}}, "search": "The learned potential PET-MAD began 18 scans and 40 guesses with the bonds half made, tried tops in 112 further arrangements of the spectators, and refined the lowest. DFT tried 3 of its lowest paths, and a lower one may exist. Moves between sites, of the spectators too, are taken to be faster than the step.", "known_errors": ["Against 15 barriers of small molecules on Ru, Rh, Ir and NiAl, derived from measurements (three are those of functionals that match molecular beams, one of them RPBE), the mean absolute error was 0.41 eV (46% of the mean size) in rev-vdW-DF2, 0.50 (55%) in r²SCAN+rVV10, 0.35 (39%) in optB88-vdW and 0.16 (18%) in RPBE. On average rev-vdW-DF2 put the 7 from the gas 0.56 eV (77%) too low, the 5 splittings on the surface 0.29 eV (31%) too low and the 3 recombinations 0.28 eV (22%) too high. In rev-vdW-DF2, 29 differences between them of over 0.2 eV (0.87 on average) were 58% off, and 86% had the right sign. So rev-vdW-DF2 missed our pass mark (0.2 eV and 25%, with differences under 50% off and 85% right in sign). RPBE met it. Trends between faces are barely tested. No measured case had a halogen, a precursor or a large ligand, or was on Mo or a silicide.", "In all 26 whole reactions that were checked against tabulated enthalpies (of metal halides, carbonyls and RuO₄), all four methods put the way from the gaseous precursor to the film too far uphill, by a mean 1.6 to 1.9 eV a molecule (47% to 57% of the mean size). Their spread doesn't show this error, and how it's shared among the steps is unknown.", "That check is of clean faces. Among spectators only two values were checked, water's binding among O on Ru and CO's barrier to burning among O on Rh (with 0.44 of a layer, against the measured 0.5), and the mean absolute error was 0.18 eV (20% of the mean size) in rev-vdW-DF2, 0.33 (37%) in r²SCAN+rVV10, 0.18 (21%) in optB88-vdW and 0.27 (30%) in RPBE. These are too few for a pass.", "A lower arrangement may exist. A fragment that is no step's reactant has seldom had such a start.", "Of 161 random states and tops on covered faces, a search twice as long from another seed found one lower by over 0.1 eV for 29 (18%), by 1.12 eV at most, and only a higher one for 25. It found one for 1 of the 2 that had none.", "In 14 random cases with no spin in the narrower cells, VASP's r²SCAN+rVV10 gave the saddles' heights over their two ends within 0.008 eV of this program's on average (1.0% of their mean size), and 0.04 eV at worst."], "outcome": "The top is a saddle that was converged on DFT's forces, with a negative curvature along its mode. DFT relaxations from its two sides gave the structures before and after it. Those could stop at 0.05 eV/Å, so either may be a shelf and no true minimum.", "top_above_the_reactants_eV": {"covered": {"rev-vdW-DF2": 0.6, "r²SCAN+rVV10": 0.7, "optB88-vdW": 0.82, "RPBE": 0.89, "range": "0.29 eV, 39% of their mean size (0.22 eV without RPBE)"}, "clean": {"rev-vdW-DF2": 0.34, "r²SCAN+rVV10": 0.31, "optB88-vdW": 0.42, "RPBE": 0.48}}, "top_above_the_free_molecule_eV": {"covered": {"rev-vdW-DF2": -0.78, "r²SCAN+rVV10": -1.31, "optB88-vdW": -0.79, "RPBE": 2.71, "range": "4.02 eV, 288% of their mean size (0.53 eV without RPBE)", "signs": "differ, but only by RPBE's"}, "clean": {"rev-vdW-DF2": -2.42, "r²SCAN+rVV10": -3.07, "optB88-vdW": -2.34, "RPBE": 0.44}}, "rise_of_the_top_from_the_clean_face_eV": {"rev-vdW-DF2": 1.64, "r²SCAN+rVV10": 1.75, "optB88-vdW": 1.55, "RPBE": 2.28, "range": "0.73 eV, 40% of their mean size (0.20 eV without RPBE)", "signs": "agree"}, "rates": {"about": "By transition-state theory, at kT/h over the highest in free energy of the top and the two sides, with no tunnelling, diffusion or count of equivalent paths. Where two fragments meet, a constant is per site, and is to be multiplied by both coverages. The adsorbate's atoms vibrate harmonically on a rigid slab, with imaginary modes and those under 50 cm⁻¹ raised to that, which understates the entropy of what is loosely bound. They leave out the layer's own vibrations and the entropy of its arrangements. The products apart have no energy here, so no rise to them is counted.", "°C": [200, 300, 400], "forward": {"rev-vdW-DF2_zero_point_change_to_the_top_eV": -0.15, "rev-vdW-DF2_prefactor_over_the_top_at_300_°C_per_s": "8.5e+12", "log10_rate_constant_per_s": {"rev-vdW-DF2": [8.1, 9.0, 9.6], "r²SCAN+rVV10": [7.0, 8.1, 8.9], "optB88-vdW": [5.8, 7.1, 8.0], "RPBE": [5.1, 6.5, 7.5], "range": [3.0, 2.5, 2.1], "range_without_RPBE": [2.3, 1.9, 1.6]}}, "from_the_gas": {"about": "Of an ideal gas that is trapped at every collision, and then either leaves or takes this step, on 15 sites a nm². It assumes a free way to where the path begins, which may be a ready hole in the layer, so the real chance may be orders of magnitude lower.", "collisions_per_site_and_s_at_10_Pa": [5000.0, 4600.0, 4200.0], "log10_chance_per_collision_if_the_way_in_is_free": {"rev-vdW-DF2": [0.0, -0.1, -0.7], "r²SCAN+rVV10": [0.0, 0.0, 0.0], "optB88-vdW": [0.0, -0.1, -0.6], "RPBE": [-35.1, -30.2, -26.7], "range": [35.1, 30.2, 26.7], "range_without_RPBE": [0.0, 0.1, 0.7]}}}, "in_rev-vdW-DF2": {"apart": {"Rh(C2H4)2(acac)*": "Rh to 2 Rh; C to 1 Rh (×3); O to 1 Rh (×2)", "H*": "H to 2 Rh"}, "along_the_path": {"before": {"eV_against_the_top_on_the_structures_mesh": -0.57, "parting_C14–H16_Å": 1.1, "bonded": "Rh to 2 Rh; C to 1 Rh (×2); O to 1 Rh"}, "top": {"eV_against_the_top_on_the_structures_mesh": 0.0, "parting_C14–H16_Å": 1.44, "bonded": "Rh to 2 Rh; C to 1 Rh (×4); H to 2 Rh; O to 1 Rh"}, "after": {"eV_against_the_top_on_the_structures_mesh": -0.34, "parting_C14–H16_Å": 2.21, "bonded": "Rh to 2 Rh; C to 1 Rh (×4); H to 3 Rh; O to 1 Rh"}}, "at_the_top": {"bonds_to_the_slab_Å": {"Rh1–Rh(s)": [2.86, 2.88], "C14–Rh(s)": [2.3], "H16–Rh(s)": [1.76, 1.91], "C18–Rh(s)": [2.33], "C20–Rh(s)": [2.16], "C22–Rh(s)": [2.37], "O27–Rh(s)": [2.08]}, "own_bonds_Å": {"Rh1–C2": 2.12, "Rh1–C5": 2.15, "C2–C5": 1.41, "Rh1–C8": 2.18, "Rh1–C11": 2.11, "C8–C11": 1.41, "C14–C18": 1.45, "Rh1–O19": 2.03, "C18–O19": 1.31, "C18–C20": 1.48, "C20–C22": 1.42, "C22–C23": 1.5, "Rh1–O27": 2.11, "C22–O27": 1.35}, "bader_charge_e": -0.17, "bader_charges_e": {"Rh1": 0.67, "C2": -0.08, "C5": -0.1, "C8": -0.14, "C11": -0.08, "C14": -0.11, "C18": 0.66, "O19": -1.06, "C20": -0.09, "C22": 0.53, "C23": 0.02, "O27": -1.03}, "work_function_eV": {"the_layer_alone": 4.52, "with_it": 3.81}, "wavenumbers_cm-1": "622i 41 73 79 94 111 120 137 143 158 183 202 224 228 259 263 282 290 299 350 373 389 398 423 441 457 483 507 558 599 656 703 723 748 807 810 845 884 893 902 916 943 960 966 974 988 1001 1038 1055 1120 1190 1190 1199 1217 1225 1271 1314 1351 1388 1401 1403 1411 1414 1426 1457 1466 1483 2903 2909 2983 2984 3012 3013 3019 3049 3061 3075 3077 3089 3096 3121", "to_the_nearest_spectators_Å": ["H25–H(l) 1.97", "H26–O(l) 2.13", "C5–H(l) 2.95"], "structure_Å": "Rh1 0.00 0.00 2.39; C2 -0.99 -1.25 3.80; H3 -0.29 -1.78 4.45; H4 -1.71 -0.60 4.31; C5 -1.25 -1.75 2.51; H6 -0.77 -2.66 2.17; H7 -2.18 -1.47 2.00; C8 1.80 -1.23 2.44; H9 1.58 -2.29 2.62; H10 2.52 -1.06 1.61; C11 1.76 -0.31 3.51; H12 1.54 -0.64 4.52; H13 2.34 0.62 3.44; C14 -3.29 2.59 1.43; H15 -3.53 3.65 1.57; H16 -3.80 2.45 0.10; H17 -4.05 1.89 1.81; C18 -1.93 2.20 1.76; O19 -1.77 0.99 2.24; C20 -0.92 3.27 1.95; H21 -1.31 4.18 2.43; C22 0.47 3.01 2.09; C23 1.40 3.86 2.89; H24 1.62 3.33 3.83; H25 0.97 4.83 3.13; H26 2.36 3.99 2.36; O27 0.98 1.78 1.82; Rh(s) 0.38 1.35 -0.12; Rh(s) 0.80 -1.27 -0.04; Rh(s) -2.19 2.23 -0.55; Rh(s) -4.57 3.14 -1.51; Rh(s) -0.23 3.96 0.03; H(l) -0.50 6.06 2.67; O(l) 4.08 3.47 1.22; H(l) -3.38 -3.72 2.02"}}, "notes": ["Rh(C2H4)2(acac)* is bound differently on the clean face (Rh to 2 Rh; C to 1 Rh (×3); H to 1 Rh; O to 1 Rh (×2)), so the two faces' values are of unlike states.", "In RPBE the reactant lies above the free molecule at this structure, so barriers and rates from that state mean little there."], "doubts": ["The barrier to getting through the layer from the gas has no estimate here, and may be what limits this step."], "run_times": ["a search for a fragment's layers with the learned potential PET-MAD (260 atoms): 11,988 s on 16 vCPUs (AMD EPYC).", "anneals by molecular dynamics, and relaxations with a learned potential, and not DFT (162 atoms): 139 s on one shared H100.", "relaxations with a learned potential, and not DFT (162 atoms): 3 s on one shared H100.", "rev-vdW-DF2 relaxation of a slab in our DFT code, 4 runs (162 atoms): 449 to 1,946 s each on 16 vCPUs (AMD EPYC).", "rev-vdW-DF2 single point on a slab in our DFT code, with a search for lower electronic states, 3 runs (162 to 189 atoms): 105 to 1,518 s each on 16 vCPUs (AMD EPYC).", "a search for a fragment's poses with the learned potential PET-MAD (147 atoms): 2,095 s on 16 vCPUs (AMD EPYC).", "a search for a step's saddles with the learned potential PET-MAD, 2 runs (147 to 189 atoms): 1,754 to 3,080 s each on 16 vCPUs (AMD EPYC, Intel Xeon).", "a search for a fragment's poses among spectators with the learned potential PET-MAD (189 atoms): 3,212 s on 16 vCPUs (Intel Xeon).", "rev-vdW-DF2 search for a saddle and its ends in our DFT code, with the learned potential PET-MAD choosing the steps (189 atoms): 3,483 s on 16 vCPUs (AMD EPYC).", "r²SCAN+rVV10 single point on a slab in our DFT code, with a search for lower electronic states, 2 runs (162 to 189 atoms): 385 to 567 s each on 16 vCPUs (AMD EPYC, Intel Xeon).", "optB88-vdW single point on a slab in our DFT code, with a search for lower electronic states, 2 runs (162 to 189 atoms): 247 to 315 s each on 16 vCPUs (AMD EPYC, Intel Xeon).", "RPBE single point on a slab in our DFT code, with a search for lower electronic states, 2 runs (162 to 189 atoms): 85 to 164 s each on 16 vCPUs (AMD EPYC, Intel Xeon).", "rev-vdW-DF2 force constants of an adsorbate by finite differences in our DFT code, 5 runs (189 atoms): 1,798 to 3,233 s each on 16 vCPUs (AMD EPYC, Intel Xeon)."]}